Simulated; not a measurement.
{"formula": "CsBr", "space_group": "Pm-3m", "property": "sound speeds, the Debye temperature, and rough estimates of the thermal conductivity", "method": {"name": "Christoffel's equation for sound, starting from the crystal as relaxed in revPBE", "program": "dft", "run_in": "revPBE", "by_quantity": ["Debye temperature, longitudinal speed of sound, transverse speed of sound: revPBE, from the elastic constants"], "in_general": "The elastic constants, from strained cells in the ground state's own method, give the speeds and the Debye temperature. Cahill's model gives the conductivity of a glass, and Slack's formula a rough one for the crystal, with no scattering calculated and the anharmonicity guessed from Poisson's ratio. In our test on 51 measured crystals, with r²SCAN's elastic constants, Slack's was typically off by a factor of 2.6, either way. The ground state's own program gives the stresses. Our own scripts fit the elastic constants to them, and apply the published formulas."}, "structure": {"cell": {"a": 4.538}, "sites": [["Cs", "1a", 0, 0, 0], ["Br", "1b", 0.5, 0.5, 0.5]], "relaxed_in": "revPBE", "starting_structure": "a measured one from the Crystallography Open Database"}, "values": {"longitudinal_sound_speed_of_a_polycrystal_in_km/s": 1.92, "shear_sound_speed_of_a_polycrystal_in_km/s": 1.02, "Debye_mean_of_the_sound_speeds_in_km/s": 1.05, "highest_sound_speed_in_any_direction_in_km/s": 2.43, "lowest_sound_speed_in_any_direction_in_km/s": 0.69, "acoustic_impedance_of_a_polycrystal_in_MRayl": 7.3, "Debye_temperature_from_the_elastic_constants_in_K": 86, "least_lattice_thermal_conductivity_at_300_K_by_Cahill's_model_in_W/(m_K)": 0.17, "lattice_thermal_conductivity_at_300_K_by_Slack's_formula_in_W/(m_K)": 0.5}, "notes_on_the_results": {"notes": ["Sound, from the elastic constants by the DFT code's revPBE: in a polycrystal 1.92 km/s lengthwise and 1.02 in shear, from a bulk modulus of 8.7 GPa, a shear modulus of 3.9 GPa and a density of 3.78 g/cm³. Its acoustic impedance is 7.3 MRayl.", "The three waves' speeds in km/s are 2.43, 0.69 and 0.69 along a. Over all directions they range from 0.69 to 2.43.", "Debye temperature: 86 K, from a mean speed of 1.05 km/s, which is over the single crystal's directions and weights the slowest waves most.", "Cahill's model gives 0.17 W/(m K) at 300 K for the conductivity that its lattice would have as a glass, which is roughly the least that it could have.", "Slack's formula gives 0.5 W/(m K) at 300 K, for 2 atoms in the primitive cell and a Grüneisen parameter of 1.79, which is only guessed from Poisson's ratio, 0.30. No scattering of phonons was calculated."]}, "run_times": {"this_calculation": ["revPBE relaxation in a fixed cell for the elastic constants, 2 runs (2 atoms, 256 k-points, 1 step): 2 s each on 4 vCPUs (Intel Xeon)."]}}